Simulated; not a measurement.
{"formula": "Ba2Ga3Si", "space_group": "P-6m2", "property": "orbital make-up of the electronic states", "method": {"name": "r²SCAN, with Löwdin's projections of the states", "program": "our DFT code", "known_error": "In our tests on 61 crystals, our DFT code and VASP agreed within 0.05 eV on a centre and 1 point on a share nine times in ten, but another choice of orbitals often changes a share by 10 to 60% of itself, and typically moves a centre by 0.1 eV, or by 0.3 for an early metal's d and 0.7 for a metal's p."}, "notes": ["Our DFT code projects the states on free atoms' orbitals, made orthogonal by Löwdin's method, and our own script averages over energy, so counts and shares are approximate.", "A shell's centre is the mean energy of the middle 80% of its filled states, over all its element's atoms, and its marks are the means around their 10% and 90% points. Its count includes its share of the bonds, so a formally empty shell has one too.", "Energies are from the Fermi level, and states are counted down to −17 eV. A shell may have gaps between its marks, so its centre is a mean and needn't be a level. Weight in a distant band can pull a mark far out, and the centre too.", "Densities of states are of both spins, and are converged to about 5%, except beside narrow peaks and in dips. Those at the Fermi level are averaged over about 0.1 eV, so beside a steep edge they take in its tail.", "The rest of the states lies in shells that aren't named, such as most elements' outer s, or in no orbital, as between the atoms. Most metals' empty p shells aren't projected on, so their neighbours' counts and shares take in part of that weight.", "The empty d shell of Ba is projected on for the shares, and not for the counts.", "The d shell of Ba is wide enough to take in part of the neighbours' states, so its weight at the Fermi level can be too high.", "These states are calculated without spin–orbit coupling, which would split Ba 5p."], "values": {"filled_shells": {"Ba 5p": {"electrons_per_atom": 6.0, "centre_eV": -13.76, "lower_mark_eV": -14.0, "upper_mark_eV": -13.2}, "Ga 4s": {"electrons_per_atom": 1.2, "centre_eV": -6.54, "lower_mark_eV": -9.0, "upper_mark_eV": -3.2}, "Ga 4p": {"electrons_per_atom": 2.6, "centre_eV": -2.4, "lower_mark_eV": -8.1, "upper_mark_eV": -0.3}, "Si 3p": {"electrons_per_atom": 3.3, "centre_eV": -2.8, "lower_mark_eV": -6.9, "upper_mark_eV": -1.2}}, "states_at_the_fermi_level_per_eV_per_atom": 0.52, "mean_states_per_eV_per_atom_in_ranges_from_the_fermi_level": {"−1.5 to 0 eV": 0.55, "−0.3 to 0 eV": 0.61, "0 to 0.3 eV": 0.53, "0 to 1.5 eV": 0.4}, "shares_at_the_fermi_level_percent": {"Ba 5d": 46, "Ga 4p": 39, "Si 3p": 7, "Ga 4s": 3, "the rest": 5}, "states_at_the_fermi_level_per_eV_per_atom_of_its_element": {"Ba 5d": 0.71, "Ga 4s": 0.028, "Ga 4p": 0.4, "Si 3p": 0.23}}, "structure": {"cell": {"a": 4.327, "c": 10.3}, "sites": [["Ba", "2g", 0, 0, 0.2494], ["Ga", "1c", "1/3", "2/3", 0], ["Ga", "1d", "1/3", "2/3", 0.5], ["Ga", "1e", "2/3", "1/3", 0], ["Si", "1f", "2/3", "1/3", 0.5]], "relaxed_in": "r²SCAN", "starting_structure": "a calculated one, made by putting other elements into a structure from the Materials Project or the Crystallography Open Database and relaxing it with the learned potential PET-OMat"}, "ground_state": {"method": "r²SCAN", "program": "our DFT code", "energy_above_hull_meV_per_atom": 30, "magnetic_order": "none"}, "notes_on_the_results": {"notes": ["Within 1.5 eV of the Fermi level the density of states, per eV and atom and averaged over about 0.1 eV, is highest (0.82) at −1.35 eV. It stays above half of that from −1.63 to −0.53 eV, which reaches beyond those 1.5 eV. Within 1.5 eV of the Fermi level it is lowest (0.25) at +1.30 eV.", "The remaining notes are on the crystal's structure and ground state.", "The crystal lies 30 meV per atom above another structure of this formula, one from OQMD in space group Fmmm."]}, "run_times": {"this_property": ["Our DFT code, r²SCAN single point with density of states, 2 runs (6 atoms, 400 k-points, 2,268-point k-mesh for the density of states): 54 s each on 4 vCPUs (AMD EPYC).", "Of these, the runs added for the analysis of the shells (methods run: r²SCAN) used 3.6 vCPU-minutes.", "Of these, the runs added for the analysis of the Fermi level (methods run: r²SCAN) used 3.6 vCPU-minutes.", "A calculation may also rest on runs that weren't added for it."]}}